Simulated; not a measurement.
{"formula": "Cu2Al2TeSe3", "space_group": "C2", "property": "surface energy and band edges", "of": {"face": "(0 0 1)", "terminations": ["Cu, with Te at 0.68 Å beneath it as cut", "Se, with Al at 0.70 Å beneath it as cut"]}, "method": {"name": "r²SCAN on a slab, with HSE06 for the band edges that are marked so", "program": "dft", "known_error": "In our tests on ten faces, ionisation energies were on average 0.4 eV off in HSE06 and 0.8 in r²SCAN, and up to 1.1 and 1.7 too low (MgO), and seven faces' affinities 0.3 and 0.4 eV off on average, and up to 0.9 and 1.2; the surface energy is untested."}, "notes": ["The cut breaks 8.4 Cu–Se (2.42 to 2.45 Å) and 2.8 Al–Te (2.60 Å) bonds per nm², for the two new faces together.", "The slab's two sides differ, so its energy and stress are their means, and any pair of numbers is in the order of the terminations.", "The slab is bare and stoichiometric. A learned potential (PET-OMat) chose its cut and starting positions, from which r²SCAN relaxed it, with its middle held. A reconstruction may have been missed.", "The values leave out spin–orbit coupling.", "The remaining notes are on the crystal's structure and ground state.", "r²SCAN puts Cu's and Ag's filled d levels too high, so such a compound's gap is typically 0.6 to 1.1 eV too narrow, and can close."], "caution": "Some of these results are doubtful; see the notes after them.", "structure": {"cell": {"a": 12.59, "b": 5.707, "c": 5.71, "beta": 116.33}, "sites": [["Cu", "4c", 0.1308, 0, 0.8678], ["Al", "4c", 0.1294, 0.5241, 0.3908], ["Te", "2a", 0, 0.2559, 0], ["Se", "2b", 0, 0.7636, 0.5], ["Se", "4c", 0.25, 0.2647, 0.746]], "relaxed_in": "r²SCAN", "starting_structure": "a calculated one from the Open Quantum Materials Database", "slab": {"atoms": 32, "thickness_A": 20.5, "surface_cell": {"a": 5.71, "b": 6.91, "gamma": 114.4}}}, "values": {"mean_surface_energy_J_per_m2": 0.42, "ionisation_energy_eV": [5.03, 5.43], "electron_affinity_eV": [3.65, 4.05], "ionisation_energy_hse06_eV": [5.62, 6.0], "electron_affinity_hse06_eV": [3.52, 3.91], "mean_tensile_surface_stress_averaged_over_directions_N_per_m": 0.3, "outer_atoms_move_out_from_slab_middle_A": [{"Cu": -1.1}, {"Se": -0.11}]}, "ground_state": {"method": "r²SCAN", "program": "dft", "energy_above_hull_meV_per_atom": 16, "magnetic_order": "none"}, "notes_on_the_results": {"notes": ["Relaxing forms new Cu–Cu bonds of 2.68 Å.", "It moves Cu atoms by up to 1.3 Å, so the values are of a face that has rearranged, and may no longer end as it was cut."]}, "run_times": {"this_property": ["The learned potential PET-OMat, first guess at the structure, which DFT may not use (8 atoms): 8 s on 4 vCPUs (AMD EPYC).", "The learned potential PET-OMat, screening and relaxations of candidate slabs, 3 runs (at most 128 atoms): from 49 s (1 face) to 4.5 min (15 faces) on 16 vCPUs (AMD EPYC), summing to 6.4 min.", "r²SCAN single point, 10 runs (12 k-points, cell with vacuum): from 23 s to 30 s (both of those: 32 atoms) on 16 vCPUs (AMD EPYC), summing to 4.2 min.", "r²SCAN single point, 9 runs: from 9 s (8 atoms, 60 k-points) to 40 s (24 atoms, 6 k-points, cell with vacuum) on 4 vCPUs (AMD EPYC), summing to 4.0 min.", "r²SCAN relaxation in a fixed cell, 2 runs (24 atoms, 9 k-points, cell with vacuum, 5 steps): 2.0 to 3.0 min each on 4 vCPUs.", "r²SCAN relaxation in a fixed cell, 6 runs (9 k-points, cell with vacuum): from 25 s (24 atoms, 5 steps) to 38 s (32 atoms, 5 steps) on 16 vCPUs (AMD EPYC), summing to 2.9 min.", "r²SCAN single point with band energies, 4 runs (32 atoms, 12 k-points, bands at 29 k-points, cell with vacuum): 56 to 65 s each on 16 vCPUs (AMD EPYC), summing to 4.0 min.", "r²SCAN single point with band energies, 2 runs (8 atoms, bands at 1 k-point): 16 s (48 k-points) and 18 s (75 k-points) on 4 vCPUs (AMD EPYC).", "HSE06 single point with band energies (8 atoms, 75 k-points, bands at 2 k-points): 34 s on 16 vCPUs (AMD EPYC).", "HSE06 single point, 4 runs (24 atoms, 6 k-points, cell with vacuum): 6.2 to 7.2 min each on 16 vCPUs (AMD EPYC), summing to 27 min.", "Together these used 13 vCPU-hours.", "These runs were for 4 cuts of its faces together."]}}